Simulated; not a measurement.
{"formula": "La3CS2", "space_group": "Fddd", "property": "electric field gradients and quadrupole couplings", "method": {"name": "r²SCAN", "program": "dft", "known_error": "In our tests on 74 crystals, 83 quadrupole couplings of various elements lay typically 10% from the measured ones, and within 25% four times in five, though small ones can be far off."}, "notes": ["The gradients are for atoms at rest. Vzz is the tensor's principal value of largest size. A coupling is the size of eQVzz/h, for the isotope's tabulated quadrupole moment Q (Stone, IAEA, INDC(NDS)-0833, 2021). A site's number counts its element's sites in the structure's order."], "caution": "Some of these results are doubtful; see the notes after them.", "values": {"sites": {"La1": {"Vzz_1e21_V_per_m2": 4.11, "asymmetry": 0.73, "Vzz_axis": "along b (towards a neighbouring S)", "isotope": "139La", "quadrupole_coupling_size_MHz": 20.5, "highest_NQR_line_MHz": 4.14}, "La2": {"Vzz_1e21_V_per_m2": 4.89, "asymmetry": 0.86, "Vzz_axis": "towards a neighbouring S", "isotope": "139La", "quadrupole_coupling_size_MHz": 24.4, "highest_NQR_line_MHz": 4.81}, "C": {"Vzz_1e21_V_per_m2": 0.18, "asymmetry": 0.01}, "S1": {"Vzz_1e21_V_per_m2": -0.88, "asymmetry": 0.35, "isotope": "33S", "quadrupole_coupling_size_MHz": 1.48, "highest_NQR_line_MHz": 0.755}, "S2": {"Vzz_1e21_V_per_m2": 0.95, "asymmetry": 0.02, "isotope": "33S", "quadrupole_coupling_size_MHz": 1.59, "highest_NQR_line_MHz": 0.795}}}, "structure": {"origin_choice": 2, "cell": {"a": 8.241, "b": 11.599, "c": 24.355}, "sites": [["La", "16e", 0.3473, 0.125, 0.125], ["La", "32h", 0.1124, 0.3619, 0.2139], ["C", "16g", 0.125, 0.125, 0.0408], ["S", "16g", 0.125, 0.125, 0.377], ["S", "16g", 0.125, 0.125, 0.5443]], "relaxed_in": "r²SCAN", "starting_structure": "a calculated one from the Alexandria database"}, "ground_state": {"method": "r²SCAN", "program": "dft", "energy_above_hull_meV_per_atom": 8, "magnetic_order": "none"}, "notes_on_the_results": {"notes": ["At C, S1 and S2, a coarser mesh of k-points may change the gradient by up to a quarter, or by 0.04 × 10²¹ V/m² where it is small.", "Where the asymmetry is near 1, Vzz's sign and axis say little."]}, "run_times": {"this_property": ["r²SCAN single point with electric field gradients, 2 runs (24 atoms): 17 s (144 k-points) and 32 s (320 k-points) on 16 vCPUs (AMD EPYC)."]}}